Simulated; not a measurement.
{"formula": "Ca2Bi10O17", "space_group": "Cm", "property": "spin–orbit splittings at the band edges", "method": {"name": "r²SCAN with spin–orbit coupling", "program": "dft", "known_error": "In our tests on 11 semiconductors with no atom heavier than tellurium, r²SCAN's split-off energies were typically 5% under the measured ones (in Carrier and Wei, arXiv:cond-mat/0403409), while its gaps are usually too narrow, and its spin splittings have had only one test against measurement (Sakano et al., arXiv:1205.3005)."}, "notes": ["The bands, and so the gap, were made self-consistent with spin–orbit coupling, with no atom moved.", "Coordinates of k are in the reciprocal axes of the conventional cell.", "The remaining notes are on the crystal's structure and ground state.", "The gap in r²SCAN+rVV10 is typically 20 to 30% too narrow, by our tests."], "caution": "The crystal's structure or ground state is in some doubt; see the notes after the results.", "structure": {"cell": {"a": 13.419, "b": 8.014, "c": 9.525, "beta": 103.23}, "sites": [["Ca", "2a", 0, 0, 0], ["Ca", "2a", 0.5017, 0, 0.0031], ["Bi", "2a", 0.1204, 0, 0.6908], ["Bi", "2a", 0.4016, 0, 0.3582], ["Bi", "2a", 0.621, 0, 0.682], ["Bi", "2a", 0.9223, 0, 0.3465], ["Bi", "4b", 0.1457, 0.2457, 0.3308], ["Bi", "4b", 0.2501, 0.2565, -0.0026], ["Bi", "4b", 0.3641, 0.2327, 0.6902], ["O", "2a", 0.0566, 0, 0.277], ["O", "2a", 0.1634, 0, 0.9174], ["O", "2a", 0.2762, 0, 0.6397], ["O", "2a", 0.3719, 0, 0.1427], ["O", "2a", 0.4733, 0, 0.7335], ["O", "2a", 0.6697, 0, 0.9123], ["O", "2a", 0.6761, 0, 0.3899], ["O", "2a", 0.851, 0, 0.1319], ["O", "2a", 0.9578, 0, 0.7416], ["O", "4b", 0.1002, 0.2732, 0.1129], ["O", "4b", 0.1967, 0.2575, 0.7425], ["O", "4b", 0.3959, 0.2389, 0.912], ["O", "4b", 0.4964, 0.22, 0.3883]], "relaxed_in": "r²SCAN+rVV10", "starting_structure": "a calculated one from the Materials Project"}, "values": {"r²SCAN_gap_without_the_coupling_eV": 1.58, "r²SCAN_gap_with_the_coupling_eV": 1.53, "valence_top_at": "near k = (0, 0.33, 0.5)", "conduction_bottom_at": "near k = (0.04, 0, −0.04)", "valence_spin_splitting_meV": 5, "conduction_spin_splitting_meV": 12, "conduction_spin_splitting_coefficient_α_eV_Å": 0.25}, "ground_state": {"method": "r²SCAN+rVV10", "program": "dft", "energy_above_hull_meV_per_atom": 92, "magnetic_order": "none"}, "notes_on_the_results": {"notes": ["Without the coupling, neither edge is a threefold level that lies clear of the other bands, so no split-off energy is given.", "Spins at the valence edge: the band's two branches lie 4.6 meV apart. The edge is a valley away from the k-points at which time reversal makes them meet, so it has no linear coefficient. Of such points the band comes nearest to the edge at the zone-boundary point k = (0, 0, 0.5), 8.9 meV lower, near which its branches part by 2αk, with α of 0.11 eV Å roughly along [3 0 1] and next to nothing across it.", "Spins at the conduction edge: the band's two branches lie 12 meV apart. The edge lies 0.031 Å⁻¹ from Γ, where time reversal makes them meet, and 1.1 meV lower than the band there. Near Γ they part by 2αk, with a linear coefficient α of 0.25 eV Å roughly along [2 0 −1] and next to nothing across it. The spins keep mostly to one axis, along [0 1 0]. Their component along it makes up 100% of their squared length, with each direction of k weighted by its splitting squared. Rashba's pattern makes up 48% of the spins' squared length, with the same weights.", "The remaining notes are on the crystal's structure and ground state.", "The crystal's relaxation moved far from the starting structure.", "Started from a learned potential's guess instead, DFT relaxes the crystal into another form, with space group Cm and 17.61 Å³ per atom, which is 22 meV per atom lower, and which the energy above the hull doesn't count."]}, "run_times": {"this_property": ["r²SCAN single point (29 atoms, 18 k-points): 35 s on 4 vCPUs (Intel Xeon).", "r²SCAN single point (29 atoms, 84 k-points): 25 s on 16 vCPUs (AMD EPYC).", "r²SCAN single point with band energies, 2 runs (29 atoms, 18 k-points): 11 s (bands at 15 k-points) and 21 s (bands at 61 k-points) on 16 vCPUs (AMD EPYC).", "r²SCAN+SOC single point with band energies (29 atoms, 18 k-points, with a search for the band edges over many further k-points): 2.2 min on 16 vCPUs (AMD EPYC).", "Together these used 53 vCPU-minutes."]}}